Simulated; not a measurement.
{"material": "amorphous Y₀.₉Si₀.₁O₁.₅₅ on monolayer MoS₂", "family": "amorphous insulators on monolayer channels", "design": {"channel": "MoS2", "host": "Y", "guest": "Si", "share": 0.1, "nitrogen": 0}, "what": "one periodic stack of partly crystallised Y₀.₉Si₀.₁O₁.₅₅ and monolayer MoS₂, with two interfaces", "formula": "Mo12Y38H8O69S24Si4", "method": "A stack is periodic, with one perfect trigonal prismatic sheet of 12 formula units between the two faces of a film of the insulator. The film was melted and quenched alone by the learned potential PET-MAD, with every mass set to 25 u, and four hydrogens on each face, which extra anions balance (two H₂O in an oxide). Restraints kept it within 21 Å, the anions apart, and each hydrogen on an anion near its face. That potential, with D3's dispersion, laid the sheet on the film and set the stack's height. Then r²SCAN+rVV10 relaxed its atoms for up to about eight steps at Γ, and r²SCAN at one other k-point lined up the sheet and the film's middle by the potentials at their atoms. The insulator's edges are medians over 6 cells of the glass alone, which PET-MAD quenched and r²SCAN relaxed. They are from PBE0 with 1/ε∞ of exact exchange, in one snapshot of PET-MAD's zero-point and 300 K vibrations. The sheet is cut from the 2H crystal, as r²SCAN+rVV10 relaxes that. Its edges are the free sheet's in HSE06, each moved as spin–orbit coupling moves r²SCAN's. The code is our DFT code, but for the crystal, the spin–orbit shifts and the glass's ε∞, which are VASP's.", "check_against_measurements": {"summary": "This method failed its check, against 20 barriers for holes by photoemission on MoS₂ and WS₂ of one or more layers. A change of insulator was 1.31 eV off (root mean square), where 0.5 was allowed and predicting no change gives 1.28. The values were 1.0 eV off, and the worst, one each of TiO₂ and ZnO, 2.5 eV. Three changes of channel on silica were 0.95 eV off, against 0.57. Six conduction edges by internal photoemission were from 0.4 eV too low to 1.4 eV too high. These figures are from before hydrogen was tethered to the anions in the melt. The channel's gap, which the barrier for electrons subtracts, is unchecked, as are the density, the permittivity and the bonds.", "properties": {}}, "caveats": ["The barriers rest on the dipoles of the film's faces, which the potential and the assumed amount of hydrogen set, and the standard errors leave that out. The potential feels no long-range field, and nothing keeps a film unpolarised. So a stack's barriers are for the film's middle, between faces whose own can differ by 2 eV. An insulator that is grown on a sheet may meet it quite differently, and its screening of the sheet's gap isn't included.", "A stack has a gap if r²SCAN gives it over 0.3 eV at its one k-point. The others are averaged in, and the mean is unsound if they are the majority.", "By our own rule, a cell is partly crystallised if its cations' strongest Bragg peak is over half a perfect crystal's. Glassy ones have 0.15 to 0.4 of it, and some lie between.", "The hybrid's gaps of these glasses can miss those of real films by about 2 eV either way. Silica's is 9.9 eV against a measured 8.9 (Afanas'ev and Stesmans, 2000).", "The quick quench leaves defects in some films, such as molecules of water, or silicon with under four anions."], "this_stack": {"electron_barrier_ev": 3.429, "hole_barrier_ev": 0.506, "r2scan_gap_at_one_k_point_ev": 1.28}, "mean_of_all_stacks": {"electron_barrier_ev": 3.695, "hole_barrier_ev": 0.24, "percent_with_a_gap": 100.0}, "partly_crystallised": true, "strongest_bragg_peak_of_the_cations": 0.521, "closest_pair_across_without_hydrogen": {"atoms": "S–O", "angstrom": 2.88}, "hydrogens_on_no_anion": 0, "oxygens_with_two_or_more_hydrogens": 0, "silicons_with_under_four_anions": 0, "quench_ps": 15.0, "structure_from_learned_potential": {"lattice_angstrom": [[11.0, 0.0, 0.0], [-5.5, 9.526, 0.0], [0.0, 0.0, 23.475]], "sites_fractional": [["Mo", 0.1679, 0.6607, 0.0608], ["S", 0.8345, 0.3291, 0.9935], ["S", 0.8345, 0.3283, 0.1264], ["Mo", 0.334, 0.9951, 0.0615], ["S", 0.0011, 0.663, 0.9949], ["S", 0.001, 0.6623, 0.1264], ["Mo", 0.1671, 0.1632, 0.0609], ["S", 0.8342, 0.8291, 0.9948], ["S", 0.834, 0.8304, 0.1278], ["Mo", 0.3351, 0.4974, 0.0609], ["S", 0.0009, 0.1624, 0.9942], ["S", 0.0006, 0.1635, 0.1271], ["Mo", 0.5035, 0.8288, 0.0617], ["S", 0.1683, 0.496, 0.9942], ["S", 0.1666, 0.4943, 0.1269], ["Mo", 0.5021, 0.3297, 0.0602], ["S", 0.1662, 0.9948, 0.9957], ["S", 0.1675, 0.9974, 0.1273], ["Mo", 0.6678, 0.6632, 0.0611], ["S", 0.3351, 0.3315, 0.9952], ["S", 0.3355, 0.33, 0.1264], ["Mo", 0.8342, 0.9959, 0.0608], ["S", 0.5021, 0.6635, 0.9948], ["S", 0.5017, 0.6626, 0.1279], ["Mo", 0.6691, 0.1623, 0.0598], ["S", 0.3378, 0.8288, 0.9961], ["S", 0.3343, 0.8281, 0.1271], ["Mo", 0.8339, 0.4943, 0.0604], ["S", 0.4999, 0.1602, 0.9943], ["S", 0.5022, 0.1627, 0.1262], ["Mo", 0.9995, 0.8294, 0.0615], ["S", 0.6689, 0.4976, 0.9948], ["S", 0.6675, 0.4953, 0.1267], ["Mo", 0.0006, 0.329, 0.0601], ["S", 0.6678, 0.9943, 0.9944], ["S", 0.669, 0.9977, 0.1269], ["O", 0.6762, 0.3278, 0.2508], ["Si", 0.3959, 0.6981, 0.8067], ["Y", 0.7492, 0.3914, 0.5679], ["Y", 0.6685, 0.4754, 0.6885], ["Y", 0.121, 0.5307, 0.4645], ["O", 0.2041, 0.4483, 0.4014], ["O", 0.9021, 0.6068, 0.5242], ["Y", 0.5898, 0.7405, 0.6982], ["O", 0.7389, 0.515, 0.3482], ["O", 0.9891, 0.8272, 0.7861], ["O", 0.4561, 0.5382, 0.3373], ["Y", 0.7901, 0.5514, 0.4399], ["O", 0.8334, 0.7299, 0.6918], ["Y", 0.2142, 0.0978, 0.2697], ["O", 0.2827, 0.1174, 0.6492], ["O", 0.6696, 0.3299, 0.4798], ["O", 0.9144, 0.7741, 0.4154], ["Si", 0.1422, 0.3657, 0.5767], ["Y", 0.7723, 0.8584, 0.4392], ["O", 0.9843, 0.6268, 0.2658], ["O", 0.6619, 0.9759, 0.2612], ["O", 0.2043, 0.8478, 0.8843], ["O", 0.8283, 0.4296, 0.6575], ["Y", 0.74, 0.0315, 0.7934], ["O", 0.0922, 0.3139, 0.5115], ["Y", 0.8687, 0.4102, 0.3183], ["O", 0.0533, 0.8352, 0.6008], ["O", 0.7786, 0.1853, 0.5908], ["Y", 0.9001, 0.7795, 0.3152], ["O", 0.4297, 0.7261, 0.6226], ["O", 0.3098, 0.0082, 0.5466], ["O", 0.252, 0.3104, 0.7861], ["O", 0.0791, 0.0846, 0.7216], ["O", 0.2818, 0.1483, 0.8831], ["O", 0.1302, 0.4226, 0.7069], ["O", 0.299, 0.0105, 0.7886], ["O", 0.4275, 0.9912, 0.6419], ["O", 0.5717, 0.344, 0.8676], ["Y", 0.2436, 0.2892, 0.6863], ["O", 0.3549, 0.6221, 0.5005], ["Y", 0.8916, 0.0942, 0.5389], ["O", 0.6327, 0.9715, 0.7078], ["O", 0.4929, 0.0567, 0.4392], ["Y", 0.1081, 0.7125, 0.8096], ["O", 0.9193, 0.9169, 0.5199], ["O", 0.5436, 0.7852, 0.4081], ["O", 0.3246, 0.6391, 0.2566], ["O", 0.6412, 0.6384, 0.4832], ["Y", 0.4813, 0.4351, 0.8005], ["O", 0.6917, 0.8157, 0.612], ["O", 0.4157, 0.1686, 0.3287], ["O", 0.7509, 0.8349, 0.7728], ["Y", 0.8842, 0.0862, 0.2946], ["Y", 0.1424, 0.2143, 0.4295], ["O", 0.4569, 0.8645, 0.8225], ["O", 0.4007, 0.8767, 0.3247], ["O", 0.8608, 0.2431, 0.7582], ["Si", 0.8282, 0.7441, 0.7627], ["O", 0.5674, 0.3089, 0.75], ["O", 0.6772, 0.6605, 0.2609], ["Y", 0.418, 0.051, 0.867], ["O", 0.5165, 0.2326, 0.5835], ["Y", 0.22, 0.4086, 0.3048], ["Y", 0.4965, 0.6015, 0.5653], ["O", 0.212, 0.7681, 0.4531], ["Y", 0.0949, 0.8597, 0.5028], ["Y", 0.9109, 0.2926, 0.6673], ["O", 0.3004, 0.4175, 0.5983], ["Y", 0.5449, 0.0868, 0.2787], ["O", 0.3389, 0.998, 0.2292], ["O", 0.7837, 0.8858, 0.3459], ["O", 0.1863, 0.7745, 0.7161], ["O", 0.1376, 0.8812, 0.3181], ["O", 0.0481, 0.2226, 0.6153], ["O", 0.6347, 0.129, 0.8358], ["O", 0.1207, 0.1858, 0.3389], ["Si", 0.3811, 0.089, 0.6063], ["O", 0.3916, 0.713, 0.7359], ["Y", 0.6005, 0.9621, 0.6086], ["O", 0.7287, 0.1893, 0.3431], ["Y", 0.5409, 0.4203, 0.2942], ["Y", 0.4451, 0.8462, 0.4711], ["Y", 0.4189, 0.9456, 0.7341], ["O", 0.9812, 0.9745, 0.2566], ["O", 0.2078, 0.0511, 0.4471], ["Y", 0.4344, 0.1978, 0.4882], ["O", 0.6489, 0.9564, 0.5162], ["Y", 0.0787, 0.3783, 0.7978], ["O", 0.9671, 0.1398, 0.8432], ["Y", 0.5549, 0.7806, 0.3117], ["Y", 0.7324, 0.1906, 0.4321], ["O", 0.9608, 0.4939, 0.8193], ["Y", 0.0951, 0.9097, 0.6843], ["Y", 0.4376, 0.5474, 0.4281], ["O", 0.6508, 0.5243, 0.5978], ["O", 0.4818, 0.5016, 0.7057], ["O", 0.4883, 0.6293, 0.8235], ["O", 0.3305, 0.3265, 0.2532], ["Y", 0.2995, 0.9708, 0.3821], ["Y", 0.8333, 0.7369, 0.5831], ["O", 0.2331, 0.6016, 0.8252], ["O", 0.3659, 0.3397, 0.4617], ["O", 0.9983, 0.3308, 0.2822], ["Y", 0.136, 0.0783, 0.8088], ["O", 0.7366, 0.5799, 0.7818], ["Y", 0.2316, 0.7911, 0.2608], ["O", 0.0922, 0.4796, 0.5909], ["O", 0.918, 0.4356, 0.4155], ["O", 0.8884, 0.1107, 0.4454], ["Y", 0.2264, 0.6288, 0.6627], ["Y", 0.737, 0.345, 0.8071], ["H", 0.3412, 0.6138, 0.2193], ["H", 0.9452, 0.5969, 0.2282], ["H", 0.6951, 0.6901, 0.2217], ["H", 0.7017, 0.3454, 0.2112], ["H", 0.5925, 0.3816, 0.9057], ["H", 0.9617, 0.137, 0.8844], ["H", 0.3038, 0.2214, 0.9105], ["H", 0.1803, 0.8011, 0.9206]]}, "structure_after_r2scan": {"lattice_angstrom": [[11.0, 0.0, 0.0], [-5.5, 9.526, 0.0], [0.0, 0.0, 23.475]], "sites_fractional": [["Mo", 0.1362, 0.6518, 0.0595], ["S", 0.8032, 0.3189, 0.9927], ["S", 0.8034, 0.3189, 0.1255], ["Mo", 0.3024, 0.9854, 0.0605], ["S", 0.9695, 0.6539, 0.9935], ["S", 0.9688, 0.6506, 0.1264], ["Mo", 0.1366, 0.1528, 0.0603], ["S", 0.804, 0.82, 0.994], ["S", 0.8024, 0.8198, 0.1274], ["Mo", 0.303, 0.4862, 0.0596], ["S", 0.9696, 0.1516, 0.9937], ["S", 0.9697, 0.1533, 0.1271], ["Mo", 0.4701, 0.8194, 0.0602], ["S", 0.1366, 0.4859, 0.9927], ["S", 0.1364, 0.4856, 0.1264], ["Mo", 0.4691, 0.3189, 0.0587], ["S", 0.1346, 0.985, 0.995], ["S", 0.1376, 0.9871, 0.1279], ["Mo", 0.6366, 0.653, 0.06], ["S", 0.3017, 0.3198, 0.9932], ["S", 0.3043, 0.3201, 0.1259], ["Mo", 0.8025, 0.9858, 0.0605], ["S", 0.4703, 0.6535, 0.9933], ["S", 0.4699, 0.6523, 0.1266], ["Mo", 0.6363, 0.1518, 0.0594], ["S", 0.304, 0.8195, 0.9936], ["S", 0.3016, 0.8178, 0.1268], ["Mo", 0.8024, 0.4854, 0.0593], ["S", 0.4687, 0.1494, 0.993], ["S", 0.47, 0.1535, 0.126], ["Mo", 0.9695, 0.8197, 0.0614], ["S", 0.6365, 0.4871, 0.9929], ["S", 0.6351, 0.4843, 0.126], ["Mo", 0.9703, 0.3194, 0.0595], ["S", 0.6364, 0.9849, 0.9931], ["S", 0.6358, 0.9864, 0.1268], ["O", 0.689, 0.3309, 0.2532], ["Si", 0.3992, 0.6892, 0.8115], ["Y", 0.7857, 0.4083, 0.5704], ["Y", 0.6348, 0.4486, 0.6787], ["Y", 0.1368, 0.5462, 0.4637], ["O", 0.2182, 0.4536, 0.4021], ["O", 0.925, 0.619, 0.5255], ["Y", 0.6205, 0.754, 0.689], ["O", 0.7443, 0.5119, 0.3507], ["O", 0.9928, 0.7997, 0.7722], ["O", 0.467, 0.5421, 0.3355], ["Y", 0.8054, 0.5632, 0.442], ["O", 0.8052, 0.7042, 0.6858], ["Y", 0.2268, 0.1065, 0.2712], ["O", 0.2934, 0.1279, 0.6493], ["O", 0.6897, 0.3413, 0.4858], ["O", 0.9254, 0.7794, 0.4105], ["Si", 0.1358, 0.3695, 0.581], ["Y", 0.7903, 0.8674, 0.4375], ["O", 0.0005, 0.6351, 0.2694], ["O", 0.6738, 0.9853, 0.2614], ["O", 0.1673, 0.8648, 0.874], ["O", 0.8118, 0.4122, 0.6672], ["Y", 0.7592, 0.024, 0.7869], ["O", 0.0987, 0.336, 0.5141], ["Y", 0.8794, 0.4149, 0.3228], ["O", 0.0674, 0.8462, 0.6038], ["O", 0.7898, 0.1979, 0.5878], ["Y", 0.9148, 0.7887, 0.3151], ["O", 0.466, 0.7293, 0.6202], ["O", 0.3431, 0.0269, 0.551], ["O", 0.2534, 0.295, 0.7907], ["O", 0.0807, 0.0699, 0.724], ["O", 0.2809, 0.1404, 0.8885], ["O", 0.1339, 0.4084, 0.7112], ["O", 0.3001, 0.0082, 0.7805], ["O", 0.4459, 0.0071, 0.6484], ["O", 0.5724, 0.3131, 0.8625], ["Y", 0.2395, 0.2788, 0.6913], ["O", 0.366, 0.6367, 0.4959], ["Y", 0.8962, 0.0822, 0.5452], ["O", 0.6542, 0.9745, 0.703], ["O", 0.5073, 0.0753, 0.44], ["Y", 0.1186, 0.6989, 0.8066], ["O", 0.9396, 0.9188, 0.5164], ["O", 0.5593, 0.7903, 0.405], ["O", 0.3367, 0.6488, 0.2587], ["O", 0.6571, 0.647, 0.4778], ["Y", 0.4857, 0.4364, 0.7987], ["O", 0.76, 0.8928, 0.6095], ["O", 0.4291, 0.1839, 0.3301], ["O", 0.7599, 0.8216, 0.7717], ["Y", 0.8965, 0.0964, 0.2963], ["Y", 0.1483, 0.2267, 0.4342], ["O", 0.4051, 0.8351, 0.8329], ["O", 0.4129, 0.8889, 0.3305], ["O", 0.8695, 0.2357, 0.7584], ["Si", 0.8268, 0.7219, 0.7562], ["O", 0.5462, 0.2983, 0.7466], ["O", 0.6912, 0.6676, 0.2607], ["Y", 0.4137, 0.0458, 0.8596], ["O", 0.5385, 0.2588, 0.594], ["Y", 0.2309, 0.4129, 0.3058], ["Y", 0.4843, 0.5648, 0.5541], ["O", 0.2275, 0.7868, 0.4536], ["Y", 0.1205, 0.8772, 0.51], ["Y", 0.9156, 0.2913, 0.6687], ["O", 0.2941, 0.4312, 0.6055], ["Y", 0.5593, 0.0946, 0.2856], ["O", 0.3546, 0.0054, 0.2315], ["O", 0.7972, 0.8943, 0.3444], ["O", 0.211, 0.7612, 0.7153], ["O", 0.1522, 0.8959, 0.3197], ["O", 0.0501, 0.2193, 0.6158], ["O", 0.6084, 0.0943, 0.8093], ["O", 0.1361, 0.1939, 0.3424], ["Si", 0.4044, 0.1073, 0.612], ["O", 0.4336, 0.7264, 0.7421], ["Y", 0.609, 0.9716, 0.6044], ["O", 0.7457, 0.1929, 0.3481], ["Y", 0.5536, 0.4243, 0.2942], ["Y", 0.4605, 0.8585, 0.4648], ["Y", 0.4451, 0.9459, 0.7381], ["O", 0.9958, 0.9871, 0.2557], ["O", 0.2321, 0.079, 0.4533], ["Y", 0.4561, 0.218, 0.4942], ["O", 0.6619, 0.9732, 0.5104], ["Y", 0.0782, 0.3614, 0.8013], ["O", 0.966, 0.1216, 0.8446], ["Y", 0.572, 0.7867, 0.3104], ["Y", 0.7483, 0.1963, 0.4387], ["O", 0.9582, 0.4819, 0.8174], ["Y", 0.1311, 0.913, 0.6878], ["Y", 0.4534, 0.5591, 0.4251], ["O", 0.6573, 0.5424, 0.592], ["O", 0.4728, 0.5001, 0.7074], ["O", 0.4903, 0.6256, 0.8365], ["O", 0.3405, 0.3328, 0.2517], ["Y", 0.3093, 0.9904, 0.3863], ["Y", 0.8474, 0.7537, 0.5848], ["O", 0.2329, 0.5768, 0.8177], ["O", 0.3907, 0.3759, 0.483], ["O", 0.0097, 0.337, 0.2836], ["Y", 0.1353, 0.0583, 0.8109], ["O", 0.7334, 0.5606, 0.7784], ["Y", 0.247, 0.8015, 0.2665], ["O", 0.08, 0.475, 0.6024], ["O", 0.9325, 0.4445, 0.4169], ["O", 0.9091, 0.1169, 0.448], ["Y", 0.263, 0.6152, 0.6691], ["Y", 0.7363, 0.3358, 0.7912], ["H", 0.3531, 0.6221, 0.2215], ["H", 0.9633, 0.6023, 0.2317], ["H", 0.714, 0.7019, 0.2222], ["H", 0.7202, 0.3416, 0.2142], ["H", 0.6063, 0.3554, 0.8994], ["H", 0.9578, 0.1174, 0.8857], ["H", 0.3348, 0.2398, 0.895], ["H", 0.1261, 0.8488, 0.9113]]}, "definitions": "The barrier for holes is the channel's valence edge less the insulator's, and that for electrons is the insulator's conduction edge less the channel's. By our own rule, the glass's valence edge passes over one filled level for every 20 anions, which in oxides usually puts it 0.2 to 0.7 eV under the highest, and with nitrogen can put it further. Its conduction edge passes over up to as many empty levels that are spread over fewer than ten atoms.", "run_times": ["r²SCAN and HSE06 on the channel in our DFT code, 2 runs (3 to 12 atoms): 8 to 30 s each on 16 vCPUs (AMD EPYC, Intel Xeon).", "melt, quench and vibrations of the glass with PET-MAD, 6 runs (102 atoms): 940 to 2,115 s each on 4 vCPUs (AMD EPYC, Intel Xeon).", "r²SCAN relaxation of the glass in our DFT code, 6 runs (102 atoms): 167 to 469 s each on 16 vCPUs (AMD EPYC, Intel Xeon).", "levels of the glass in our DFT code, once with HSE06 and twice with dielectric-dependent PBE0, 6 runs (102 atoms): 212 to 444 s each on 16 vCPUs (AMD EPYC, Intel Xeon).", "melt and quench of the film with PET-MAD, 16 runs (119 atoms): 603 to 2,166 s each on 4 vCPUs (AMD EPYC, Intel Xeon).", "relaxation of the sheet on the film with PET-MAD and D3, 16 runs (155 atoms): 311 to 675 s each on 4 vCPUs (AMD EPYC).", "r²SCAN+rVV10 relaxation of the stack in our DFT code, 16 runs (155 atoms): 56 to 250 s each on 16 vCPUs (AMD EPYC, Intel Xeon)."]}